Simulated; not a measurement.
{"formula": "AcBi3S6", "space_group": "P2_1/m", "property": "point defect", "of": {"defect": "S vacancy", "site": ["S", "2e", 0.0996, 0.25, 0.9259]}, "method": {"name": "DD-RSH-CAM supercell at one k-point, with the atoms held where r²SCAN+rVV10 left them after a search in PBEsol, and corrected for its size", "program": "VASP 6.6.1, with our DFT code for the band gap and the permittivities, and pydefect 0.10.1 for the correction", "known_error": "Seven anion vacancies' levels were 0.2 eV from measured ones on average."}, "notes": ["The remaining notes are on the crystal's structure and ground state.", "Without spin–orbit coupling, the gap in r²SCAN+rVV10 of a compound of Pb, Bi or Po can be far wider than the real one, as it is in PbTe and Bi₂Te₃.", "With spin–orbit coupling a gap in r²SCAN+rVV10 is usually too narrow, so it needn't be nearer the real one than the gap without."], "caution": "Some of these results are doubtful; see the notes after them.", "values": {"host_band_gap_eV": 2.1, "stable_charges": [2, 0], "further_charges_may_be_stable": true, "transition_levels": [{"charges": "+2/0", "above_valence_band_eV": 1.23, "below_conduction_band_eV": 0.87}]}, "structure": {"cell": {"a": 11.604, "b": 4.088, "c": 11.766, "beta": 107.63}, "sites": [["Bi", "2e", 0.0551, 0.25, 0.1645], ["Bi", "2e", 0.3445, 0.25, 0.9042], ["Bi", "2e", 0.814, 0.25, 0.5206], ["Ac", "2e", 0.4545, 0.25, 0.3059], ["S", "2e", 0.0256, 0.25, 0.3835], ["S", "2e", 0.0996, 0.25, 0.9259], ["S", "2e", 0.3816, 0.25, 0.5353], ["S", "2e", 0.5745, 0.25, 0.8969], ["S", "2e", 0.6994, 0.25, 0.2486], ["S", "2e", 0.7572, 0.25, 0.7247]], "relaxed_in": "r²SCAN+rVV10", "starting_structure": "a calculated one from the Open Quantum Materials Database"}, "ground_state": {"method": "r²SCAN+rVV10", "program": "our DFT code", "energy_above_hull_meV_per_atom": 0, "magnetic_order": "none"}, "notes_on_the_results": {"notes": ["Charges from +2 to 0 were calculated, in a supercell of 60 atoms whose images lie 11.6 Å apart. There, at one mean-value k-point, away from Γ, VASP relaxed nine defect structures with PBEsol, and then, with r²SCAN+rVV10, the best at each charge that the defect held. A relaxation stops, often at its first step in the second functional, once it is predicted to gain under 4 meV more in the first or 8 meV in the second, and that gain is counted. One that runs out of steps may have up to 50 meV left. The size correction (after Kumagai and Oba) uses a static permittivity of 22 to 51 by axis. Of three sites it is on the one that is lowest at a charge of +2, by 0.41 and 0.42 eV in PBEsol. Its other charges were started only there, and on another site its levels may differ. Of the six sites that S has, only three were calculated.", "VASP then ran DD-RSH-CAM on three of the defect's structures and on the perfect cell, with the atoms held. Those are the states that were stable in r²SCAN or might become so, and the hybrid hasn't tested any other charge. The valence-band top is the perfect cell's highest level, moved by r²SCAN's step from its k-point to the true top, and the gap of 2.1 eV is DD-RSH-CAM's by our DFT code. These values leave out spin–orbit coupling, which narrows the ground state's gap by 0.62 eV. DD-RSH-CAM's share of exact exchange falls from 100% at short range to 11% at long range, which is the inverse of the crystal's electronic permittivity, and is half way between at 0.4 Å.", "As the Fermi level rises through the gap, the defect's charge seems to go from +2 to 0. (+2/0) lies 1.23 eV above the valence-band top and 0.87 eV below the conduction-band bottom. It takes more than one electron at once (negative U), and there the charge +1 lies 0.16 eV higher. No negative state was found to be stable in the gap.", "Counting from the valence-band top, the study from r²SCAN+rVV10's energies, in HSE06's gap of 2.0 eV, has (+2/0) at 1.11 eV. That puts (+2/0) 0.93 eV below HSE06's conduction-band bottom.", "At a charge of +2, its 4 nearest Bi (at first 2.72 to 3.00 Å away) move about 0.15 Å outwards. At a charge of 0, its 4 nearest Bi (at first 2.72 to 3.00 Å away) move by up to 0.3 Å inwards.", "No run was made at a negative charge, since the search stops where PBEsol shows no level of the defect's own for more electrons, so such a state isn't ruled out.", "The study in r²SCAN has these doubts, which the hybrid hasn't tested. With the Fermi level at the conduction-band bottom, Bi on S's site and a distant vacancy of Bi together cost 1.5 eV less, so there this vacancy may turn into such a pair. A separate search, for the crystal's doping limits, found this defect lower, with a formation energy at the valence-band top of 4.71 eV at a charge of −2, though perhaps on another site. So a stable charge or a level may be missing or wrong here."]}, "run_times": {"this_property": ["Our DFT code, r²SCAN DFPT permittivity and Born charges with their ground state, 2 runs (20 atoms): 13 min (36 k-points, 144-point k-mesh for the field's response in a reduced basis) and 20 min (120 k-points, 384-point k-mesh for the field's response in a reduced basis) on 16 vCPUs (Intel Xeon).", "Our DFT code, RPA@r²SCAN dielectric matrix at one q-point with its ground state (20 atoms, 2 k-points, 2,219 empty bands, 100 eV screening cutoff): 94 s on 16 vCPUs (AMD EPYC).", "Our DFT code, DD-RSH-CAM single point (20 atoms, 15 k-points): 3.0 min on 16 vCPUs (Intel Xeon).", "Our DFT code, DD-RSH-CAM's screened stand-in single point with band energies (20 atoms, 15 k-points, bands at 3 k-points): 3.7 min on 32 vCPUs (Intel Xeon).", "Our DFT code, r²SCAN single point, 2 runs (20 atoms): 63 s (18 k-points) and 72 s (84 k-points) on 4 vCPUs (Intel Xeon).", "Our DFT code, r²SCAN single point with band energies, 3 runs (20 atoms, 18 k-points): from 47 s (bands at 35 k-points) to 75 s (bands at 67 k-points) on 4 vCPUs (Intel Xeon), summing to 3.2 min.", "Our DFT code, r²SCAN single point with band energies (20 atoms, 48 k-points, bands at 4 k-points): 26 s on 16 vCPUs (Intel Xeon).", "Our DFT code, HSE06 single point with band energies (20 atoms, 15 k-points, bands at 3 k-points): 1.9 min on 32 vCPUs (Intel Xeon).", "Our DFT code, r²SCAN DFPT Γ-point phonons, permittivity and Born charges with their ground state (20 atoms, 36 k-points, 144-point k-mesh for the field's response in a reduced basis): 36 min on 16 vCPUs (Intel Xeon).", "pydefect, finite-size charge corrections, 10 runs: 2 to 3 s each on 4 vCPUs, summing to 26 s.", "Its runs, timed or not, include those on the perfect crystal, and the semilocal search for the defect's structures."]}}